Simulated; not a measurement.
{"title": "On β-ZrF₄(100), Al(CH₃)₃ hands one CH₃ to one Zr atom, and leaves with one of the surface's halogen atoms", "sort": "barrier of a ligand exchange", "process": "A model of a step in thermal atomic layer etching. Materials and reagents are varied systematically, so this pair needn't be a known or workable etch.", "equation": "F* + Al(CH₃)₃ → CH₃* + AlF(CH₃)₂", "notation": "A star marks what is bound to the surface. Each gas is the one written molecule, though some would condense or form dimers, as those of Al and Ga do strongly.", "surface": "β-ZrF₄(100). The reacting atom is one of the top Zr atoms, chosen for its low coordination. It starts with 6 F as neighbours, of which 1 F is terminal. Only paths that hand the ligand to that atom were searched.", "series": [{"series": "On fluorides and fluorinated surfaces, Al(CH₃)₃ hands one CH₃ to a metal atom, and leaves with one of the surface's halogen atoms", "what_changes": "the surface", "here": "β-ZrF₄(100)"}, {"series": "On surfaces of ZrF₄, Al(CH₃)₃ hands one CH₃ to a metal atom, and leaves with one of the surface's halogen atoms", "what_changes": "the face or the site", "here": "β-ZrF₄(100)"}, {"series": "On β-ZrF₄(100), a reagent hands one CH₃ to one Zr atom, and leaves with one of the surface's halogen atoms", "what_changes": "the reagent", "here": "Al(CH₃)₃"}, {"series": "On β-ZrF₄(100), M(CH₃)₃ hands one CH₃ to one Zr atom, and leaves with one of the surface's halogen atoms", "what_changes": "the central atom M", "here": "Al"}, {"series": "On β-ZrF₄(100), a compound of Al hands one CH₃ to one Zr atom, and leaves with one of the surface's halogen atoms", "what_changes": "the ligands that stay", "here": "Al(CH₃)₃"}, {"series": "On β-ZrF₄(100), Al(CH₃)₂L hands one L to one Zr atom, and leaves with one of the surface's halogen atoms", "what_changes": "the ligand L", "here": "CH₃"}, {"series": "On β-ZrF₄(100), Al(CH₃)₃ hands one CH₃ after another to one Zr atom", "what_changes": "the number that the atom has already", "here": 0}, {"series": "On β-ZrF₄(100), AlL₃ hands one L to one Zr atom, and leaves with one of the surface's halogen atoms", "what_changes": "the ligand L", "here": "CH₃"}], "method": {"slab": "The slab was cut from the crystal, at r²SCAN+rVV10's lattice, as a stoichiometric and nonpolar one whose ending the learned potential PET-MAD chose. Both its sides were relaxed in r²SCAN+rVV10 before its lowest atoms were held. For this record DFT relaxed all but the 54 held atoms of the slab's 160 (Zr₃₂F₁₂₈), in a periodic cell of 12.59 by 12.59 Å at 75° (1.54 nm²) that is 30 Å high.", "dft": "Plane-wave PAW DFT, with a cutoff of 570 eV (around which the plane waves fade out), the Γ point alone, Gaussian smearing of 0.02 eV and a dipole correction. Each gas is one molecule in a box, at the same cutoff. Structures were converged on r²SCAN+rVV10's own forces, to 0.03 eV/Å unless a doubt says otherwise, by our optimiser, in which a learned potential only chooses the next point. Each energy is then a single point with a search for lower electronic states, magnetic ones included. The values in HSE06-D3(BJ), rev-vdW-DF2, RPBE and ωB97M-V are such single points on r²SCAN+rVV10's structures, and not those methods' own minima or saddles. RPBE has no dispersion term, so can put a state that dispersion binds, as it does a large adsorbed molecule, far too high.", "search": "Paths were searched with the potential PET-MAD (PET-MAD-S 1.6, learned from r²SCAN without spin), with D3(BJ) added. From 45 choices of reacting atoms it relaxed 224 poses with the bonds half made, tried to climb from 43 of them to saddles, and drove the bonds from 52 other starts, and found 50 paths, repeats included. The choices were of these sorts: Al goes to a terminal F of the same Zr atom; Al goes to a terminal F that isn't bonded to that Zr atom; Al goes to a bridging F of the same Zr atom; Al goes to a bridging F that isn't bonded to that Zr atom. 2 of the lowest paths were then tried in DFT. The record gives one that runs downhill from the gas if there is one, and otherwise the lowest, preferring those without side reactions. Each saddle has a negative curvature in DFT, and was followed down on both sides. A lower path, or another reaction altogether, may exist. Any barrier between the gas and the path's start wasn't searched for in DFT. Where a path's products lie above its saddle, it was ranked mostly by their energy in the potential. The potential also searched for deeper bound states, from about 30 starts in which the ligand had already passed.", "zero_point_terms": "They are harmonic, from the vibrations of 20 atoms at and around the reacting bonds, with all the others held.", "warnings": "The optimiser's points go through the program's interface for dynamics, which can warn of a trajectory's energy whenever the search jumps to an unrelated structure. A real change of electronic state at a given structure shows against its single point, and is then listed as a doubt."}, "known_errors": ["This sort missed our check against the temperatures at which chlorosilanes begin to exchange Cl for F on fluoride powders, which tests only an order. Over 14 cases, the path's highest point over the free reagent in r²SCAN+rVV10 put 16 of 22 like pairs (73%) in the measured order, where the mark was 75% and chance gives 50%. No other reagent or sort of surface was tested. Si(CH₃)₄, which doesn't react, lay above SiCl₄ on 5 of the 5 fluorides that have both values, where the mark was 5 of 6. No single step's measured barrier was found.", "A search with twice the effort and another seed led DFT to a highest saddle or a product over 0.1 eV lower in 8 of 28 repeated cases (by up to 1.19 eV), and to another sort of outcome in 3. On bare oxides alone, it found a lower one in 4 of 7. A finer k-mesh changed 14 cases' energies by 0.003 eV on average (0.4% of their mean size), and by at most 0.01.", "Molecules and crystals passed our check of the changes between like cases, against measured or tabulated enthalpies, which include the vibrations that these energies lack. r²SCAN+rVV10's mean errors, with their shares of the enthalpies' mean size, were 0.17 eV (5%) for 19 sublimations of halides, 0.10 eV (9%) for 13 gaseous dimers and adducts, 0.31 eV (33%) for 9 gas reactions that each exchange two to four F for Cl (half of it from InF₃ alone) and 0.33 eV (35%) for 4 reactions that form gaseous acetylacetonates. In the first two groups its values mostly lie above the enthalpies. On r²SCAN+rVV10's structures the four shares were 4, 8, 50 and 52% in HSE06-D3(BJ); 11, 10, 39 and 46% in rev-vdW-DF2; 43, 42, 41 and 53% in RPBE; 4, 5, 35 and 24% in ωB97M-V.", "Energies are electronic ones, extrapolated to no smearing, with no zero-point, thermal or entropy terms and no spin–orbit coupling. They hold for this slab and coverage, and the slab's size wasn't varied for this case."], "doubts": ["Some of these results are doubtful; see the notes after them."], "reacting_bonds": {"site_and_mechanism": "Al goes to a terminal F of the same Zr atom", "bonds_to_form": ["C166–Zr25", "Al161–F143"], "bonds_to_break": ["Al161–C166"], "bonds_free_to_break_or_stay": ["F143–Zr25"]}, "outcome": "One saddle was found on the path. This path's largest rise is from the path's end to the products apart. Off this path, a larger rise is the leaving molecule's desorption (with any later settling of the surface), after the exchange, from the most strongly bound state that a separate search found.", "values": [{"quantity": "barrier", "definition": "The energy of the saddle less that of the path's start.", "eV": {"r²SCAN+rVV10": 0.18, "HSE06-D3(BJ)": 0.18, "rev-vdW-DF2": 0.17, "RPBE": 0.22, "ωB97M-V": 0.12}, "agreement": "The slab's 4 methods with dispersion span 0.06 eV, or 33% of r²SCAN+rVV10's value.", "zero_point_term_to_add_eV": {"r²SCAN+rVV10": -0.04}}, {"quantity": "saddle's energy from the gas", "definition": "The energy of the saddle less that of the reactants apart. It's negative where the saddle lies below the gas's level.", "eV": {"r²SCAN+rVV10": -1.22, "HSE06-D3(BJ)": -1.13, "rev-vdW-DF2": -0.9, "RPBE": 0.15, "ωB97M-V": -1.21}, "agreement": "The slab's 4 methods with dispersion agree on the sign, and span 0.32 eV, or 26% of r²SCAN+rVV10's value. RPBE, without dispersion, has the opposite sign to r²SCAN+rVV10.", "zero_point_term_to_add_eV": {"r²SCAN+rVV10": 0.07}}, {"quantity": "reverse barrier", "definition": "The energy of the saddle less that of the path's end.", "eV": {"r²SCAN+rVV10": 0.49, "HSE06-D3(BJ)": 0.46, "rev-vdW-DF2": 0.42, "RPBE": 0.37, "ωB97M-V": 0.46}, "agreement": "The slab's 4 methods with dispersion span 0.07 eV, or 14% of r²SCAN+rVV10's value.", "zero_point_term_to_add_eV": {"r²SCAN+rVV10": 0.0}}, {"quantity": "largest rise", "definition": "Each method's own largest rise from one state to a later one, between the reactants and the products, among the path's states that it calculated. In r²SCAN+rVV10 it's from the path's end to the products apart.", "eV": {"r²SCAN+rVV10": 1.96, "HSE06-D3(BJ)": 1.82, "rev-vdW-DF2": 1.61, "RPBE": 0.67, "ωB97M-V": 1.92}, "agreement": "The slab's 4 methods with dispersion span 0.35 eV, or 18% of r²SCAN+rVV10's value.", "zero_point_term_to_add_eV": {"r²SCAN+rVV10": -0.09}}, {"quantity": "adsorption energy", "definition": "The energy of the path's start less that of the reactants apart. It's negative where the gas binds. That state is a chemically bound adduct, with Al161–F143 formed. Only places near the reacting sites were searched.", "eV": {"r²SCAN+rVV10": -1.41, "HSE06-D3(BJ)": -1.32, "rev-vdW-DF2": -1.06, "RPBE": -0.07, "ωB97M-V": -1.33}, "agreement": "The slab's 4 methods with dispersion agree on the sign, and span 0.35 eV, or 25% of r²SCAN+rVV10's value. RPBE, without dispersion, has the same sign as r²SCAN+rVV10.", "zero_point_term_to_add_eV": {"r²SCAN+rVV10": 0.11}}, {"quantity": "reaction energy", "definition": "The energy of the products apart less that of the reactants apart. It's negative where the step releases energy. The surface after was relaxed from this path's end, and may not be in its lowest form.", "eV": {"r²SCAN+rVV10": 0.24, "HSE06-D3(BJ)": 0.22, "rev-vdW-DF2": 0.29, "RPBE": 0.45, "ωB97M-V": 0.24}, "agreement": "The slab's 4 methods with dispersion agree on the sign, and span 0.07 eV, or 29% of r²SCAN+rVV10's value. RPBE, without dispersion, has the same sign as r²SCAN+rVV10.", "zero_point_term_to_add_eV": {"r²SCAN+rVV10": -0.01}}, {"quantity": "reaction energy before anything leaves", "definition": "The energy of the path's end less that of the reactants apart.", "eV": {"r²SCAN+rVV10": -1.71, "HSE06-D3(BJ)": -1.6, "rev-vdW-DF2": -1.31, "RPBE": -0.22, "ωB97M-V": -1.67}, "agreement": "The slab's 4 methods with dispersion agree on the sign, and span 0.40 eV, or 23% of r²SCAN+rVV10's value. RPBE, without dispersion, has the same sign as r²SCAN+rVV10.", "zero_point_term_to_add_eV": {"r²SCAN+rVV10": 0.08}}, {"quantity": "desorption energy of what leaves", "definition": "The energy of the products apart less that of the path's end. It includes the surface's relaxation afterwards, and no barrier to it was searched for.", "eV": {"r²SCAN+rVV10": 1.96, "HSE06-D3(BJ)": 1.82, "rev-vdW-DF2": 1.61, "RPBE": 0.67, "ωB97M-V": 1.92}, "agreement": "The slab's 4 methods with dispersion agree on the sign, and span 0.35 eV, or 18% of r²SCAN+rVV10's value. RPBE, without dispersion, has the same sign as r²SCAN+rVV10.", "zero_point_term_to_add_eV": {"r²SCAN+rVV10": -0.09}}, {"quantity": "energy of the deepest bound state that a separate search found", "definition": "From the reactants apart. The potential proposed it, and DFT relaxed it. The way into it wasn't calculated. In it the exchange is done, and the molecule that is to leave is still adsorbed. It has the bonds Zr25–F143 2.11, Zr25–C166 2.18, F143–Al161 1.81, F144–Al161 1.85, Al161–C162 1.93 and Al161–C170 1.94 Å.", "eV": {"r²SCAN+rVV10": -1.87, "HSE06-D3(BJ)": -1.79, "rev-vdW-DF2": -1.43, "RPBE": -0.29, "ωB97M-V": -1.84}, "agreement": "The slab's 4 methods with dispersion agree on the sign, and span 0.44 eV, or 24% of r²SCAN+rVV10's value. RPBE, without dispersion, has the same sign as r²SCAN+rVV10."}, {"quantity": "rise from that state", "definition": "The energy of the leaving gas and the surface after the step, less that state's. It is the leaving molecule's desorption (with any later settling of the surface), after the exchange, from the most strongly bound state that a separate search found. It matters only if the molecule reaches that state. The other values count from the path's own states.", "eV": {"r²SCAN+rVV10": 2.11, "HSE06-D3(BJ)": 2.01, "rev-vdW-DF2": 1.72, "RPBE": 0.74, "ωB97M-V": 2.08}, "agreement": "The slab's 4 methods with dispersion span 0.39 eV, or 18% of r²SCAN+rVV10's value."}], "rate_constants": {"about": "log₁₀ of rates in s⁻¹ over one saddle at one site, by harmonic transition-state theory. Each takes its method's energies, and r²SCAN+rVV10's quantum vibrations of the atoms that the zero-point terms cover, with those under 50 cm⁻¹ raised to that. The spread is that of the methods with dispersion. It isn't the whole error, since tunnelling, other paths, anharmonic motion and the other atoms' entropy are left out. None is given where a barrier is too low for the theory, or from a molecule that the method binds by under 3kT. They haven't been checked against measurements, and aren't rates of growth or etching.", "tables": [{"of": "From the path's start over the saddle. The molecule can desorb instead, so this doesn't rank gases by how readily they react. The products lie above this saddle, so the whole step can be far slower.", "rates": [{"celsius": 150, "log10_per_second": {"r²SCAN+rVV10": 11.2, "HSE06-D3(BJ)": 11.2, "rev-vdW-DF2": 11.4, "RPBE": null, "ωB97M-V": 11.9}, "spread_in_decades": 0.7}, {"celsius": 250, "log10_per_second": {"r²SCAN+rVV10": 11.6, "HSE06-D3(BJ)": 11.6, "rev-vdW-DF2": 11.8, "RPBE": null, "ωB97M-V": null}}, {"celsius": 350, "log10_per_second": {"r²SCAN+rVV10": 11.9, "HSE06-D3(BJ)": 11.9, "rev-vdW-DF2": 12.0, "RPBE": null, "ωB97M-V": null}}]}, {"of": "Backwards from the path's end over the saddle. The molecule can desorb instead, so this doesn't rank gases by how readily they react.", "rates": [{"celsius": 150, "log10_per_second": {"r²SCAN+rVV10": 6.8, "HSE06-D3(BJ)": 7.2, "rev-vdW-DF2": 7.7, "RPBE": 8.2, "ωB97M-V": 7.1}, "spread_in_decades": 0.9}, {"celsius": 250, "log10_per_second": {"r²SCAN+rVV10": 7.9, "HSE06-D3(BJ)": 8.2, "rev-vdW-DF2": 8.7, "RPBE": 9.1, "ωB97M-V": 8.2}, "spread_in_decades": 0.8}, {"celsius": 350, "log10_per_second": {"r²SCAN+rVV10": 8.7, "HSE06-D3(BJ)": 8.9, "rev-vdW-DF2": 9.3, "RPBE": 9.7, "ωB97M-V": 8.9}, "spread_in_decades": 0.6}]}]}, "notes": ["The bond Al161–F143 is already made at the path's start, so the reagent is chemically bound there, and any barrier to that bond's forming is unknown."], "states": {"about": "All of these are r²SCAN+rVV10's, unless a key names another method. An atom's number is its place in the cell, and a bonded neighbour is any atom within about 1.3 times the sum of the covalent radii, which at a saddle can be a mere contact. Energies count from the surface before the step, with any arriving gas far away. An imaginary wavenumber is from DFT's curvature along a direction that the optimiser's model gave, so its size is a lower limit. Stiff vibrations are the harmonic ones above 1300 cm⁻¹, of the atoms around the reacting bonds alone. A slab's gap and edges are those of the whole thin slab at its k-points, surface states and underside included, so they aren't the material's own. Where a molecule has no bound empty level, its LUMO is a state of its box. The dipole is the whole cell's, and is positive where its positive end is on top.", "in_order": [{"state": "the surface before the step", "is": "a minimum", "lengths_Å": {"F143–Zr25": 1.88}, "bonded_neighbours_Å": {"Zr25": "F143 1.88, F133 2.02, F110 2.03, F119 2.04, F124 2.05, F116 2.12", "F143": "Zr25 1.88"}, "bader_charges_e": {"Zr25": 2.88, "F143": -0.65}, "gap_eV": {"r²SCAN+rVV10": 5.56, "HSE06-D3(BJ)": 7.06}, "band_edges_from_the_vacuum_eV": {"r²SCAN+rVV10": {"highest_filled": -10.82, "lowest_empty": -5.26}, "HSE06-D3(BJ)": {"highest_filled": -11.98, "lowest_empty": -4.92}}, "dipole_e_Å": 0.01}, {"state": "the arriving gas", "is": "a molecule of AlC₃H₉", "lengths_Å": {"Al161–C166": 1.95}, "bonded_neighbours_Å": {"Al161": "C162 1.95, C166 1.95, C170 1.95", "C166": "H168 1.09, H167 1.09, H169 1.10, Al161 1.95"}, "bader_charges_e": {"Al161": 2.35, "C166": -0.75}, "homo_lumo_gap_eV": {"r²SCAN+rVV10": 5.76, "HSE06-D3(BJ)": 6.42}}, {"state": "the path's start", "is": "a minimum", "energy_eV": -1.41, "lengths_Å": {"C166–Zr25": 2.38, "Al161–F143": 1.82, "Al161–C166": 2.18, "F143–Zr25": 2.08}, "bonded_neighbours_Å": {"Zr25": "F133 2.05, F119 2.05, F110 2.06, F116 2.07, F143 2.08, F124 2.11, C166 2.38", "F143": "Al161 1.82, Zr25 2.08", "Al161": "F143 1.82, C170 1.94, C162 1.94, C166 2.18", "C166": "H168 1.09, H169 1.10, H167 1.11, Al161 2.18, Zr25 2.38"}, "bader_charges_e": {"Zr25": 2.82, "F143": -0.83, "Al161": 2.42, "C166": -0.72, "sum over the atoms from the gas": 0.3}, "gap_eV": {"r²SCAN+rVV10": 2.22, "HSE06-D3(BJ)": 3.21}, "dipole_e_Å": 0.43}, {"state": "the saddle", "is": "a saddle", "energy_eV": -1.22, "lengths_Å": {"C166–Zr25": 2.26, "Al161–F143": 1.76, "Al161–C166": 2.7, "F143–Zr25": 2.16}, "angles_deg": {"Al161–C166–Zr25": 88, "F143–Zr25–C166": 77, "C166–Al161–F143": 73, "Zr25–F143–Al161": 123}, "imaginary_wavenumber_per_cm": 73, "bonded_neighbours_Å": {"Zr25": "F119 2.05, F110 2.06, F133 2.07, F116 2.12, F124 2.13, F143 2.16, C166 2.26", "F143": "Al161 1.76, Zr25 2.16", "Al161": "F143 1.76, C170 1.93, C162 1.93", "C166": "H168 1.09, H167 1.10, H169 1.10, Zr25 2.26"}, "bader_charges_e": {"Zr25": 2.77, "F143": -0.86, "Al161": 2.41, "C166": -0.52}, "gap_eV": {"r²SCAN+rVV10": 2.6, "HSE06-D3(BJ)": 3.59}, "dipole_e_Å": 0.53}, {"state": "the path's end", "is": "a minimum", "energy_eV": -1.71, "lengths_Å": {"C166–Zr25": 2.2, "Al161–F143": 1.81, "Al161–C166": 3.7, "F143–Zr25": 2.14}, "bonded_neighbours_Å": {"Zr25": "F119 2.08, F110 2.08, F133 2.08, F143 2.14, F116 2.17, F124 2.17, C166 2.20", "F143": "Al161 1.81, Zr25 2.14", "Al161": "F143 1.81, F146 1.87, C162 1.93, C170 1.94", "C166": "H169 1.09, H168 1.10, H167 1.10, Zr25 2.20"}, "bader_charges_e": {"Zr25": 2.73, "F143": -0.85, "Al161": 2.46, "C166": -0.46}, "gap_eV": {"r²SCAN+rVV10": 1.87, "HSE06-D3(BJ)": 2.87}, "dipole_e_Å": 0.2, "other_bonds_since_the_reactants": "F146–Al161 formed"}, {"state": "the surface after the step", "is": "a minimum", "lengths_Å": {"C166–Zr25": 2.17}, "stiff_vibrations_per_cm": [1387, 1402, 2978, 3061, 3102], "bonded_neighbours_Å": {"Zr25": "F119 2.03, F133 2.03, F124 2.06, F110 2.06, F116 2.15, C166 2.17", "C166": "H167 1.09, H168 1.10, H169 1.10, Zr25 2.17"}, "bader_charges_e": {"Zr25": 2.72, "C166": -0.54}, "gap_eV": {"r²SCAN+rVV10": 2.82, "HSE06-D3(BJ)": 3.87}, "band_edges_from_the_vacuum_eV": {"r²SCAN+rVV10": {"highest_filled": -7.85, "lowest_empty": -5.03}, "HSE06-D3(BJ)": {"highest_filled": -8.56, "lowest_empty": -4.69}}, "dipole_e_Å": 0.19}, {"state": "the leaving gas", "is": "a molecule of AlC₂H₆F", "lengths_Å": {"Al161–F143": 1.66}, "bonded_neighbours_Å": {"F143": "Al161 1.66", "Al161": "F143 1.66, C162 1.94, C170 1.94"}, "bader_charges_e": {"F143": -0.89, "Al161": 2.41}, "homo_lumo_gap_eV": {"r²SCAN+rVV10": 6.15, "HSE06-D3(BJ)": 6.68}}]}, "structures": {"about": "Positions in Å of the reacting groups and the atoms that hold them, with the vacuum along +z. The minima and saddles are r²SCAN+rVV10's. The slab is periodic in its plane, so two bonded atoms may be printed a cell apart.", "the path's start": "Zr25 15.17 11.84 17.94; F110 17.05 11.05 18.18; F116 16.05 12.88 16.38; F119 13.25 11.69 17.22; F124 15.28 10.39 16.42; F133 14.38 13.72 18.18; F143 14.50 10.19 18.99; F146 12.21 7.23 18.92; Al161 14.89 10.58 20.73; C162 16.26 9.39 21.40; H163 17.27 9.63 21.04; H164 16.29 9.43 22.49; H165 16.06 8.36 21.11; C166 15.74 12.51 20.15; H167 16.48 13.07 19.55; H168 15.06 13.26 20.55; H169 16.40 12.17 20.96; C170 13.25 11.08 21.64; H171 13.47 11.55 22.61; H172 12.63 11.77 21.07; H173 12.65 10.20 21.86", "the saddle": "Zr25 15.14 11.80 17.97; F110 17.05 11.04 18.18; F116 16.08 12.92 16.44; F119 13.22 11.80 17.26; F124 15.27 10.42 16.35; F133 14.58 13.75 18.31; F143 14.35 9.92 18.70; F146 12.54 7.46 18.94; Al161 14.23 9.54 20.42; C162 15.51 8.24 21.02; H163 16.55 8.59 20.98; H164 15.29 7.95 22.05; H165 15.47 7.33 20.41; C166 15.40 11.97 20.21; H167 16.22 12.70 20.24; H168 14.55 12.43 20.72; H169 15.80 11.15 20.83; C170 12.67 10.18 21.35; H171 12.86 10.14 22.42; H172 12.36 11.19 21.09; H173 11.82 9.53 21.14", "the path's end": "Zr25 15.14 11.79 18.03; F110 17.09 11.09 18.16; F116 16.06 12.95 16.44; F119 13.23 11.74 17.21; F124 15.32 10.35 16.41; F133 14.47 13.75 18.25; F143 14.32 9.98 18.83; F146 12.94 7.63 18.94; Al161 13.75 8.83 20.12; C162 15.26 7.91 20.91; H163 15.98 8.62 21.34; H164 14.91 7.28 21.73; H165 15.81 7.27 20.22; C166 15.47 12.11 20.18; H167 16.13 12.98 20.30; H168 14.52 12.34 20.66; H169 15.93 11.25 20.68; C170 12.29 9.59 21.14; H171 12.23 9.07 22.10; H172 12.43 10.65 21.36; H173 11.32 9.50 20.65", "the deeper bound state": "Zr25 15.17 11.87 17.96; F110 17.02 10.94 18.21; F116 16.17 12.98 16.32; F119 13.25 11.54 17.24; F124 15.31 10.44 16.42; F133 14.13 13.69 17.99; F143 16.33 13.21 19.11; F144 15.51 15.70 19.15; Al161 16.24 14.51 20.36; C162 18.02 15.12 20.78; H163 18.69 15.19 19.93; H164 18.00 16.11 21.25; H165 18.50 14.44 21.49; C166 14.55 10.81 19.77; H167 15.30 10.81 20.56; H168 13.61 11.21 20.16; H169 14.36 9.76 19.48; C170 14.83 14.02 21.60; H171 15.16 13.22 22.27; H172 14.56 14.87 22.24; H173 13.91 13.69 21.11"}, "notes_on_the_results": {"doubts": ["The highest saddle lies 0.9 eV above the top of the potential's best path. Either the potential is that far off here, or DFT has lost a lower route."]}, "run_times": ["search for a molecule's low forms with the learned potential OrbMol-v2, 2 runs (10 to 13 atoms): 18 s each on 8 vCPUs (AMD EPYC).", "search for the step's paths with the learned potential PET-MAD and D3(BJ) (173 atoms): 18,855 s on 16 vCPUs (AMD EPYC).", "r²SCAN+rVV10 relaxation, with the learned potential PET-MAD choosing the steps, 13 runs (160 to 173 atoms): 44 to 937 s each on 16 vCPUs (AMD EPYC, Intel Xeon).", "r²SCAN+rVV10 single point, with a search for lower electronic states, 16 runs (160 to 173 atoms): 111 to 936 s each on 16 vCPUs (AMD EPYC, Intel Xeon).", "r²SCAN+rVV10 relaxation of a molecule in the DFT code, with the learned potential PET-MAD choosing the steps, 3 runs (10 to 13 atoms): 20 to 46 s each on 8 vCPUs (AMD EPYC).", "r²SCAN+rVV10 single point of a molecule in the DFT code, with a search for lower electronic states, 5 runs (10 to 13 atoms): 26 to 50 s each on 8 vCPUs (AMD EPYC).", "r²SCAN+rVV10 search for saddles and their ends in the DFT code, with the learned potential PET-MAD choosing the steps (173 atoms): 2,274 s on 16 vCPUs (AMD EPYC).", "rev-vdW-DF2 single point of a molecule in the DFT code, with a search for lower electronic states, 4 runs (10 to 13 atoms): 19 to 33 s each on 8 vCPUs (AMD EPYC).", "RPBE single point of a molecule in the DFT code, with a search for lower electronic states, 4 runs (10 to 13 atoms): 11 to 19 s each on 8 vCPUs (AMD EPYC).", "HSE06-D3(BJ) single point of a molecule in the DFT code, with a search for lower electronic states, 4 runs (10 to 13 atoms): 24 to 46 s each on 8 vCPUs (AMD EPYC).", "ωB97M-V single point of a molecule in the DFT code, with a search for lower electronic states, 2 runs (10 to 13 atoms): 66 to 118 s each on 8 vCPUs (AMD EPYC).", "rev-vdW-DF2 single point, with a search for lower electronic states, 4 runs (160 to 173 atoms): 52 to 88 s each on 16 vCPUs (AMD EPYC).", "RPBE single point, with a search for lower electronic states, 4 runs (160 to 173 atoms): 42 to 95 s each on 16 vCPUs (AMD EPYC).", "HSE06-D3(BJ) single point, with a search for lower electronic states, 3 runs (160 to 163 atoms): 20 to 26 s each on one H200.", "ωB97M-V single point, with a search for lower electronic states, 3 runs (160 to 163 atoms): 55 to 64 s each on one H200.", "rev-vdW-DF2 single points on 4 structures in the DFT code, with a search for lower electronic states (173 atoms): 592 s on 16 vCPUs (AMD EPYC).", "RPBE single points on 4 structures in the DFT code, with a search for lower electronic states (173 atoms): 315 s on 16 vCPUs (AMD EPYC).", "HSE06-D3(BJ) single points on 4 structures in the DFT code, with a search for lower electronic states (173 atoms): 4,863 s on 16 vCPUs (Intel Xeon).", "a run of the DFT code that needed more memory (173 atoms): 6,121 s on 16 vCPUs (Intel Xeon).", "ωB97M-V single points on 4 structures in the DFT code, with a search for lower electronic states (173 atoms): 5,672 s on 32 vCPUs (AMD EPYC).", "r²SCAN+rVV10 force constants by finite differences in the DFT code, 5 runs (160 to 173 atoms): 465 to 3,792 s each on 16 vCPUs (AMD EPYC, Intel Xeon).", "r²SCAN+rVV10 force constants by finite differences in the DFT code, 2 runs (10 to 13 atoms): 236 to 507 s each on 8 vCPUs (AMD EPYC).", "search for bound states with the learned potential PET-MAD and D3(BJ) (173 atoms): 741 s on 16 vCPUs (AMD EPYC).", "HSE06-D3(BJ) single point, with a search for lower electronic states (173 atoms): 24 s on one H100.", "ωB97M-V single point, with a search for lower electronic states (173 atoms): 63 s on one H100.", "search for low forms with the learned potential PET-MAD and D3(BJ) (163 atoms): 2,738 s on 16 vCPUs (AMD EPYC).", "r²SCAN+rVV10 relaxation of a molecule in the DFT code, with the learned potential OrbMol-v2 choosing the steps, 2 runs (10 to 13 atoms): 20 to 28 s each on 16 vCPUs (AMD EPYC).", "a run of the DFT code that needed more memory, 2 runs (10 to 13 atoms): 31 to 49 s each on 8 vCPUs (AMD EPYC).", "ωB97M-V single point of a molecule in the DFT code, with a search for lower electronic states, 2 runs (10 to 13 atoms): 19 s each on one H200."]}